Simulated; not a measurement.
{"formula": "InS", "space_group": "R-3m", "property": "lattice thermal conductivity", "of": {"temperature_K": 600}, "method": {"name": "the phonons' Boltzmann equation with three-phonon, four-phonon and isotope scattering, and wave-like tunnelling between branches, on forces from r²SCAN+rVV10", "program": "The DFT code, phono3py 4.13 and FourPhonon 1.3, with our own scripts for the force constants", "known_error": "In our test of r²SCAN+rVV10 near 300 K on 14 crystals of layers or chains, and none of molecules, it was typically a factor of 1.4 from the measured value, and mostly too high."}, "notes": ["The conductivity is a mean over directions, for the perfect lattice as it is at 0 K, whether or not that survives to this temperature.", "The force constants were fitted to the forces in 108 randomly displaced supercells, with Born charges found by perturbation theory with r²SCAN.", "Across weak bonds the value is the least sure: in three layered crystals, other random supercells moved it by 11 to 24%, and the ratio of the best direction to the worst by up to 37%.", "The strongest bonds set the cubic forces' share, which says little of a loosely held atom.", "The carriers' medians are weighted by the heat that each mode carries, and that of the free path needn't be the product of the other two. These medians follow whichever modes still carry the heat, so more scattering can raise them.", "The carriers' speed along a direction is only its part that way, and the figures that name no direction are of the mean.", "Branches are counted from the lowest at each wavevector.", "The phonons' mesh has 3,969 wavevectors, and a listed mode's share of the heat is that of all its equivalent wavevectors together. The modes nearest Γ also stand for the longer waves that the mesh misses, so their shares, and those of the lowest frequencies, depend on the mesh. The four-phonon rates are sampled at random, so the lifetime and share of a mode that is scattered mostly that way can be far off.", "Tunnelling between branches is in the conductivity, and is left out of the shares of the heat and of the medians.", "The grains' walls are taken to scatter every phonon. The values by axis within one grain have the bulk crystal's tunnelling.", "Wavevectors q are in the reciprocal axes of the conventional cell.", "The remaining notes are on the crystal's structure and ground state.", "The gap in r²SCAN+rVV10 is typically 20 to 30% too narrow, by our tests."], "caution": "Some of these results are doubtful; see the notes after them.", "values": {"conductivity_W_per_m_K": 4.4, "conductivity_by_axis_W_per_m_K": {"a": 6.0, "b": 6.0, "c": 0.99}, "isotopically_pure_conductivity_W_per_m_K": 4.4, "conductivity_in_100_nm_grains_W_per_m_K": 3.1, "conductivity_by_axis_within_one_100_nm_grain_W_per_m_K": {"a": 4.3, "b": 4.3, "c": 0.58}, "frequency_below_which_heat_is_carried_in_100_nm_grains_cm-1": {"50%": 60, "90%": 100}, "percent_of_heat_by_the_lowest_three_branches_in_100_nm_grains": 63, "lattice_thermal_diffusivity_mm2_per_s": 2.8, "isochoric_heat_capacity_MJ_per_m3_K": 1.53, "heat_carriers": {"median_free_path_nm": 26, "median_speed_km_per_s": 1.8, "median_lifetime_ps": 15, "percent_of_heat_capacity_that_carries_half_the_heat": 3.2}, "heat_carriers_along_the_best_direction": {"median_speed_km_per_s": 1.5, "median_lifetime_ps": 14, "percent_of_heat_capacity_that_carries_half_the_heat": 2.4}, "heat_carriers_along_the_worst_direction": {"median_speed_km_per_s": 1.1, "median_lifetime_ps": 42, "percent_of_heat_capacity_that_carries_half_the_heat": 0.16}, "frequency_below_which_heat_is_carried_cm-1": {"50%": 50, "90%": 95}, "percent_of_heat_by_frequency_cm-1": {"0 to 20": 14, "20 to 40": 23, "40 to 60": 23, "60 to 80": 22, "80 to 100": 10, "100 to 120": 5, "over 120": 3}, "percent_of_heat_by_branch": {"1": 12, "2": 35, "3": 24, "4": 13, "5": 14, "6": 0, "7 to 12": 3}, "modes_that_carry_the_most_heat": [{"branch": 3, "at": "q = (1/21, 0, 0)", "equivalent_wavevectors": 6, "frequency_cm-1": 19, "speed_km_per_s": 4.0, "lifetime_ps": 91, "percent_of_heat": 3.9}, {"branch": 3, "at": "q = (0, 1/21, 1/3)", "equivalent_wavevectors": 6, "frequency_cm-1": 22, "speed_km_per_s": 3.6, "lifetime_ps": 61, "percent_of_heat": 1.9}, {"branch": 3, "at": "q = (1/21, 0, 1/3)", "equivalent_wavevectors": 6, "frequency_cm-1": 22, "speed_km_per_s": 3.6, "lifetime_ps": 59, "percent_of_heat": 1.8}, {"branch": 2, "at": "q = (1/21, 0, 0)", "equivalent_wavevectors": 6, "frequency_cm-1": 10, "speed_km_per_s": 2.1, "lifetime_ps": 130, "percent_of_heat": 1.6}, {"branch": 3, "at": "q = (1/21, 1/21, 1/3)", "equivalent_wavevectors": 12, "frequency_cm-1": 34, "speed_km_per_s": 3.4, "lifetime_ps": 25, "percent_of_heat": 1.1}, {"branch": 1, "at": "q = (1/21, 0, 0)", "equivalent_wavevectors": 6, "frequency_cm-1": 8, "speed_km_per_s": 1.8, "lifetime_ps": 130, "percent_of_heat": 1.1}, {"branch": 3, "at": "q = (1/21, 1/21, 0)", "equivalent_wavevectors": 6, "frequency_cm-1": 32, "speed_km_per_s": 3.6, "lifetime_ps": 30, "percent_of_heat": 0.8}, {"branch": 2, "at": "q = (1/21, 1/21, 1/3)", "equivalent_wavevectors": 12, "frequency_cm-1": 20, "speed_km_per_s": 2.3, "lifetime_ps": 39, "percent_of_heat": 0.8}], "heat_capacity_weighted_anharmonic_linewidth_percent_of_frequency": 1.9, "cubic_forces_at_classical_thermal_displacements_percent_of_harmonic": 26, "four_phonon_percent_of_heat_carrying_phonons_scattering": 22, "tunnelling_percent_of_conductivity": 2}, "structure": {"cell": {"a": 3.875, "c": 24.407}, "sites": [["In", "6c", 0, 0, 0.0572], ["S", "6c", 0, 0, 0.2284]], "relaxed_in": "r²SCAN+rVV10", "starting_structure": "a guess, made by putting other elements into another crystal's structure, and relaxing or resizing it with learned potentials"}, "ground_state": {"method": "r²SCAN+rVV10", "program": "dft", "energy_above_hull_meV_per_atom": 18, "magnetic_order": "none"}, "notes_on_the_results": {"notes": ["The conductivity would be 43% higher without four-phonon scattering, and 8% lower in the relaxation-time approximation.", "Our own correction for the longest sound waves, which phono3py's mesh samples poorly, gives 6% of the conductivity.", "By the fitted force constants, the lowest optical mode at Γ is 48 cm⁻¹, moving the atoms mostly perpendicular to c, with 82% of its kinetic energy on In and 18% on S; and the lowest mode of the waves that double the cell, at q = (0, 0, 3/2), is 22 cm⁻¹, moving the atoms mostly perpendicular to c, with 79% of its kinetic energy on In and 21% on S. Under 40 cm⁻¹ the fit can be off by tens of cm⁻¹, and can hide a weak instability.", "A separate calculation of its harmonic spectrum, by frozen waves, found no imaginary mode at its own wavevectors.", "The remaining notes are on the crystal's structure and ground state.", "The crystal lies 18 meV per atom above another structure of this formula, a measured one (COD 1540925) in space group Pnnm."]}, "run_times": {"this_property": ["Drawing of randomly displaced supercells: 1 s on 4 vCPUs (AMD EPYC).", "r²SCAN+rVV10 single point, 46 runs: from 6 s (32 atoms, 2×2×2 k-mesh) to 22 s (32 atoms, 24 k-points) on 16 vCPUs (AMD EPYC), summing to 8.2 min.", "r²SCAN+rVV10 single point, 66 runs: from 10 s (16 atoms, 18 k-points) to 23 s (24 atoms, 12 k-points) on 4 vCPUs (AMD EPYC), summing to 18 min.", "r²SCAN DFPT permittivity and Born charges with their ground state (4 atoms, 256 k-points, 1,372-point k-mesh for the density and further k-points of its own for the field's response): 85 s on 4 vCPUs (AMD EPYC).", "phono3py and FourPhonon, phonon Boltzmann transport with three-phonon scattering and randomly sampled four-phonon processes, after a fit of force constants to given forces (4 atoms, 3,969 three-phonon q-points): 4.4 min on 16 vCPUs (Intel Xeon).", "Together these used 4.7 vCPU-hours."]}}